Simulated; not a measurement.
{"formula": "CoNb2O6", "space_group": "P4_2/mnm", "property": "band gap", "method": {"name": "HSE06, without phonons or spin–orbit coupling", "program": "dft", "known_error": "In our tests on 44 magnetic insulators of 3d metals, HSE06 missed the measured gap, mostly an edge of absorption, by 0.7 eV on average, and was usually too wide."}, "notes": ["Whether the gap is direct is judged in the zone of the magnetic cell, which is twice as large as the crystal's primitive cell and folds its bands.", "Excitations within a partly filled d shell can absorb light far below this gap.", "The remaining notes are on the crystal's structure and ground state.", "r²SCAN+U can choose the wrong magnetic order, or give one to a crystal that really has none."], "values": {"band_gap_eV": 3.14, "gap_type": "indirect, but nearly direct", "least_direct_gap_eV": 3.17, "sizes_of_the_largest_moments_within_atomic_spheres_μB": {"Co": 2.63}}, "structure": {"cell": {"a": 4.753, "c": 9.141}, "sites": [["Co", "2a", 0, 0, 0], ["Nb", "4e", 0, 0, 0.331], ["O", "4f", 0.311, 0.311, 0], ["O", "8j", 0.2958, 0.2958, 0.324]], "relaxed_in": "r²SCAN+U (U = 2.3 eV on Co)", "starting_structure": "a calculated one from the Materials Project"}, "ground_state": {"method": "r²SCAN+U", "program": "dft", "energy_above_hull_meV_per_atom": 24, "band_gap_eV": 2.42, "magnetic_order": "antiferromagnetic"}, "notes_on_the_results": {"notes": ["The remaining notes are on the crystal's structure and ground state.", "The crystal lies 24 meV per atom above another structure of this formula, a measured one (COD 8103680) in space group Pbcn."]}, "run_times": {"this_property": ["HSE06 single point with band energies (36 atoms, 45 k-points, bands at 9 k-points, spin-polarised): 2.0 min on 32 vCPUs (AMD EPYC)."]}}